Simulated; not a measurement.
{"title": "On fluorinated wurtzite ZnO(10-10), with 11.9 F per nm², one Zn atom takes 1 OiPr in exchange for the surface's halide", "sort": "ligand exchange", "process": "A model of a step in thermal atomic layer etching. Materials and reagents are varied systematically, so this pair needn't be a known or workable etch.", "surface": "fluorinated wurtzite ZnO(10-10), with 11.9 F per nm². The reacting atom is one of the top Zn atoms, chosen for its bonds to F. It starts with 4 F and 1 O as neighbours, of which no F is terminal.", "notation": "Each energy is that of its equation's right side less the left, so it's negative where energy is released. What isn't in square brackets is a gas. OiPr is isopropoxide.", "series": [{"series": "On fluorides and fluorinated surfaces, a metal atom takes 1 OiPr in exchange for the surface's halide", "what_changes": "the surface", "here": "fluorinated wurtzite ZnO(10-10), with 11.9 F per nm²"}, {"series": "On fluorinated wurtzite ZnO(10-10), with 11.9 F per nm², one Zn atom takes 1 of an anionic ligand in exchange for the surface's halide", "what_changes": "the ligand", "here": "OiPr"}, {"series": "On fluorinated wurtzite ZnO(10-10), with 11.9 F per nm², one Zn atom takes one OiPr after another", "what_changes": "their number", "here": 1}], "method": {"slab": "The slab was cut from the bulk crystal, with 4 bilayers, of which the lowest 2 are held. Some of the top layer's O were each exchanged for two F, at places that were sought with the learned potential PET-MAD and ranked in r²SCAN+rVV10. That layer is an oxyfluoride, with about a quarter of the F below the surface. Its back has the same ending, which is held too. For this record DFT relaxed all but the 72 held atoms of the slab's 144 (Zn₆₄O₄₈F₃₂), in a periodic cell of 12.23 by 12.23 Å at 116° (1.34 nm²) that is 32.5 Å high.", "dft": "Plane-wave PAW DFT in our DFT code, with a cutoff of 570 eV (around which the plane waves fade out), the Γ point alone, Gaussian smearing of 0.02 eV and a dipole correction. Each gas is one molecule in a box, at the same cutoff. Structures were converged on r²SCAN+rVV10's own forces, to 0.03 eV/Å unless a doubt says otherwise, by our optimiser, in which a learned potential only chooses the next point. Each energy is then a single point with a search for lower electronic states, magnetic ones included. The values in HSE06-D3(BJ), rev-vdW-DF2, RPBE and ωB97M-V are such single points on r²SCAN+rVV10's structures, and not those methods' own minima or saddles. RPBE has no dispersion term, so can put a state that dispersion binds, as it does a large adsorbed molecule, far too high.", "search": "Each changed surface was searched with the potential PET-MAD-S 1.6, learned from r²SCAN without spin, with D3(BJ) added, in 144 to 624 relaxations from random starts, short hot dynamics, ligands placed anew and hops of anions. Only forms in which every ligand is whole and bonded to the reacting atom, and no other metal atom has moved by over 1.6 Å, were counted. Those counts include a deeper search, from new starts and with more moves of anions, for the surface without its Zn atom and 2 F. The vacancy was also searched without the limit on moves, which gained 0.1 eV at most. Molecules' shapes and spins were searched with the learned potential OrbMol-v2. DFT relaxed the lowest one or few of each, and its own lowest is given. A lower form may exist."}, "known_errors": ["This sort missed our check against the temperatures at which chlorosilanes and TiCl₄ begin to etch fluoride powders, which tests only an order. Over 17 cases, the energy of an atom's whole removal from one flat face in r²SCAN+rVV10 put 28 of 38 like pairs (74%) in the measured order, where the mark was 75% and chance gives 50%. Those cases rest on seven slabs, and no other ligand or sort of surface was tested.", "A search with twice the effort and another seed led DFT to a form of one of the changed surfaces over 0.1 eV lower in 11 of 46 repeated cases (by up to 1.33 eV). Those repeats were made without any deeper search. On halides, slabs with 1.5 to 2.1 times the atoms changed 12 cases' energies by 0.076 eV on average (2.1% of their mean size), and by at most 0.22. VASP, on the same structures and where it found the same total moments, changed 26 cases' energies by 0.035 eV on average (1.3% of their mean size), and by at most 0.18. A finer k-mesh changed 24 cases' energies by 0.007 eV on average (0.2% of their mean size), and by at most 0.08.", "With two or more ligands on the atom, one search alone can miss a far lower form. ", "Molecules and crystals passed our check of the changes between like cases, against measured or tabulated enthalpies, which include the vibrations that these energies lack. r²SCAN+rVV10's mean errors, with their shares of the enthalpies' mean size, were 0.17 eV (5%) for 19 sublimations of halides, 0.10 eV (9%) for 13 gaseous dimers and adducts, 0.31 eV (33%) for 9 gas reactions that each exchange two to four F for Cl (half of it from InF₃ alone) and 0.33 eV (35%) for 4 reactions that form gaseous acetylacetonates. In the first two groups its values mostly lie above the enthalpies. On r²SCAN+rVV10's structures the four shares were 4, 8, 50 and 52% in HSE06-D3(BJ); 11, 10, 39 and 46% in rev-vdW-DF2; 43, 42, 41 and 53% in RPBE; 4, 5, 35 and 24% in ωB97M-V.", "Energies are electronic ones, extrapolated to no smearing, with no zero-point, thermal or entropy terms and no spin–orbit coupling. They hold for this slab and coverage, and the slab's size wasn't varied for this case.", "These are differences between minima. No barrier was calculated, nor any decomposition of the ligands, and each gas is the one written molecule, though some would condense or form larger ones."], "values": [{"quantity": "energy to take up the last ligand from its acid", "definition": "[the starting surface] + iPrOH → [the surface with 1 OiPr on its Zn atom and 1 F fewer] + HF", "eV": {"r²SCAN+rVV10": -0.3, "HSE06-D3(BJ)": -0.29, "rev-vdW-DF2": -0.29, "RPBE": 0.33, "ωB97M-V": -0.32}, "agreement": "The 4 methods with dispersion agree on the sign, and span 0.03 eV, or 10% of r²SCAN+rVV10's value. RPBE, without dispersion, has the opposite sign to r²SCAN+rVV10."}, {"quantity": "energy for the atom to leave with its ligands", "definition": "[the surface with 1 OiPr on its Zn atom and 1 F fewer] → [the surface without its Zn atom and 2 F] + ZnF(OiPr)", "eV": {"r²SCAN+rVV10": 3.32, "HSE06-D3(BJ)": 3.17, "rev-vdW-DF2": 2.76, "RPBE": 1.44, "ωB97M-V": 3.31}, "agreement": "The 4 methods with dispersion agree on the sign, and span 0.56 eV, or 17% of r²SCAN+rVV10's value. RPBE, without dispersion, has the same sign as r²SCAN+rVV10."}, {"quantity": "energy for the atom to leave as its plain halide", "definition": "[the starting surface] → [the surface without its Zn atom and 2 F] + ZnF₂", "eV": {"r²SCAN+rVV10": 2.76, "HSE06-D3(BJ)": 2.6, "rev-vdW-DF2": 2.21, "RPBE": 1.41, "ωB97M-V": 2.68}, "agreement": "The 4 methods with dispersion agree on the sign, and span 0.55 eV, or 20% of r²SCAN+rVV10's value. RPBE, without dispersion, has the same sign as r²SCAN+rVV10."}, {"quantity": "energy of the whole removal from this site", "definition": "[the starting surface] + iPrOH → [the surface without its Zn atom and 2 F] + ZnF(OiPr) + HF", "eV": {"r²SCAN+rVV10": 3.03, "HSE06-D3(BJ)": 2.88, "rev-vdW-DF2": 2.47, "RPBE": 1.77, "ωB97M-V": 2.99}, "agreement": "The 4 methods with dispersion agree on the sign, and span 0.56 eV, or 18% of r²SCAN+rVV10's value. RPBE, without dispersion, has the same sign as r²SCAN+rVV10."}], "notes": ["Around the vacancy, 1 of the surface's own O has changed site. That state's energy includes this, on which the methods can differ much."], "states": {"about": "All of these are r²SCAN+rVV10's, unless a key names another method. An atom's number is its place in the cell, and a bonded neighbour is any atom within about 1.3 times the sum of the covalent radii. A slab's gap and edges are those of the whole thin slab at its k-points, surface states and underside included, so they aren't the material's own. Where a molecule has no bound empty level, its LUMO is a state of its box. The dipole is the whole cell's, and is positive where its positive end is on top. Numbers differ from state to state. Positions are those of the reacting atom, its ligands and their bonded neighbours, or of the atoms around a vacancy, with the vacuum along +z.", "each": [{"state": "the starting surface", "formula": "Zn₆₄O₄₈F₃₂", "bonded_neighbours_Å": {"Zn131": "F139 1.92, F144 1.94, F122 2.08, F107 2.23, O117 2.01"}, "bonds_that_tie_it_to_the_surface_Å": {"Zn131": [1.92, 1.94, 2.01, 2.08, 2.23]}, "bader_charges_e": {"Zn131": 1.46}, "gap_eV": {"r²SCAN+rVV10": 1.79, "HSE06-D3(BJ)": 3.08}, "band_edges_from_the_vacuum_eV": {"r²SCAN+rVV10": {"highest_filled": -7.93, "lowest_empty": -6.14}, "HSE06-D3(BJ)": {"highest_filled": -8.88, "lowest_empty": -5.8}}, "dipole_e_Å": -0.04, "positions_Å": "F107 -1.09 4.79 15.83; O117 0.61 7.13 16.27; F122 1.87 4.48 16.88; Zn131 0.19 5.58 17.47; F139 -0.90 4.21 18.26; F144 0.99 6.71 18.82"}, {"state": "the surface with 1 OiPr on its Zn atom and 1 F fewer", "formula": "Zn₆₄C₃H₇O₄₉F₃₁", "other_starts_relaxed_by_dft_lie_higher_by_eV": [0.0, 0.03, 0.15], "bonded_neighbours_Å": {"Zn130": "O144 1.94, O116 2.02, F143 1.96, F121 2.11, F138 2.29"}, "bonds_that_tie_it_to_the_surface_Å": {"Zn130": [1.96, 2.02, 2.11, 2.29]}, "ligands'_bonds_to_metal_atoms_Å": ["OiPr: O144–Zn130 1.94, O144–Zn135 1.97"], "rise_from_its_starting_place_Å": 0.05, "bader_charges_e": {"Zn130": 1.4, "O144": -1.17, "sum over the ligands": -0.57}, "gap_eV": {"r²SCAN+rVV10": 1.77, "HSE06-D3(BJ)": 3.02}, "band_edges_from_the_vacuum_eV": {"r²SCAN+rVV10": {"highest_filled": -7.33, "lowest_empty": -5.57}, "HSE06-D3(BJ)": {"highest_filled": -8.25, "lowest_empty": -5.24}}, "dipole_e_Å": 0.38, "positions_Å": "O116 0.61 7.13 16.29; F121 1.84 4.50 16.90; Zn130 0.14 5.60 17.52; Zn135 -1.46 2.56 17.58; F138 -1.04 4.72 15.77; F143 1.07 6.73 18.84; O144 -1.21 4.40 18.22; C145 -1.58 4.54 19.62; C146 -2.07 5.95 19.88; C147 -0.41 4.13 20.49; H148 -2.41 3.84 19.78; H149 -2.94 6.17 19.26; H150 -1.27 6.67 19.67; H151 -2.35 6.07 20.92; H152 0.43 4.82 20.34; H153 -0.08 3.12 20.25; H154 -0.68 4.16 21.55"}, {"state": "iPrOH", "formula": "C₃H₈O", "bonded_neighbours_Å": {"H1": "O2 0.96"}, "bader_charges_e": {"H1": 0.55, "O2": -1.11}}, {"state": "HF", "formula": "HF", "bonded_neighbours_Å": {"H1": "F2 0.92"}, "bader_charges_e": {"H1": 0.72, "F2": -0.72}}, {"state": "the surface without its Zn atom and 2 F", "formula": "Zn₆₃O₄₈F₃₀", "other_starts_relaxed_by_dft_lie_higher_by_eV": [0.12, 0.54, 0.57], "bonded_neighbours_Å": {"F141": "Zn113 2.04, Zn101 2.05, Zn132 2.16", "F122": "Zn110 1.92, Zn115 1.98", "Zn113": "O126 1.84, O97 1.94, F124 1.99, F141 2.04", "Zn112": "O127 1.84, O95 1.94, F124 1.99, F106 2.04", "Zn101": "O99 1.93, O79 1.94, O76 1.96, F141 2.05", "Zn135": "O128 1.86, O120 1.96, F139 1.93, F106 2.23", "Zn91": "O78 1.94, O96 1.94, O76 1.95, F106 2.04", "O117": "Zn90 1.93, Zn109 1.94, Zn132 1.97, Zn130 2.05"}, "gap_eV": {"r²SCAN+rVV10": 1.8, "HSE06-D3(BJ)": 3.09}, "dipole_e_Å": 0.03, "positions_Å": "Zn91 -0.54 4.08 14.19; Zn101 1.22 6.85 14.25; Zn112 -2.98 5.39 16.13; Zn113 -1.09 8.41 16.19; O117 2.30 10.07 16.04; F122 2.46 4.15 17.10; Zn135 -1.55 2.36 17.23; F141 0.70 7.43 16.14"}, {"state": "ZnF(OiPr)", "formula": "ZnC₃H₇OF", "bonded_neighbours_Å": {"Zn1": "F2 1.72, O3 1.75"}, "bader_charges_e": {"Zn1": 1.26, "F2": -0.7, "O3": -1.12}, "homo_lumo_gap_eV": {"r²SCAN+rVV10": 4.84, "HSE06-D3(BJ)": 5.92}, "positions_Å": "Zn1 7.03 8.08 7.78; F2 7.09 8.89 6.27; O3 6.86 7.16 9.26; C4 7.65 7.52 10.39; C5 9.13 7.35 10.10; C6 7.33 8.93 10.86; H7 7.36 6.81 11.18; H8 9.45 8.06 9.33; H9 9.74 7.53 10.99; H10 9.33 6.34 9.75; H11 6.26 9.04 11.03; H12 7.86 9.18 11.78; H13 7.63 9.66 10.09"}, {"state": "ZnF₂", "formula": "ZnF₂", "bonded_neighbours_Å": {"Zn1": "F3 1.71, F2 1.71"}, "bader_charges_e": {"Zn1": 1.36, "F3": -0.68}}]}, "run_times": ["r²SCAN+rVV10 relaxation in our DFT code, with the learned potential PET-MAD choosing the steps, 12 runs (141 to 154 atoms): 41 to 212 s each on 16 vCPUs (AMD EPYC, Intel Xeon, Intel Xeon 6975P-C).", "r²SCAN+rVV10 single point in our DFT code, with a search for lower electronic states, 12 runs (141 to 154 atoms): 67 to 467 s each on 16 vCPUs (AMD EPYC, Intel Xeon, Intel Xeon 6975P-C).", "search for low forms with the learned potential PET-MAD and D3(BJ), 6 runs (141 to 154 atoms): 1,635 to 4,819 s each on 16 vCPUs (AMD EPYC).", "search for low forms with the learned potential PET-MAD and D3(BJ) (144 atoms): 1,918 s on 32 vCPUs (AMD EPYC).", "rev-vdW-DF2 single point in our DFT code, with a search for lower electronic states, 4 runs (141 to 154 atoms): 48 to 89 s each on 16 vCPUs (AMD EPYC, Intel Xeon 6975P-C).", "RPBE single point in our DFT code, with a search for lower electronic states, 4 runs (141 to 154 atoms): 33 to 164 s each on 16 vCPUs (AMD EPYC, AMD EPYC 9R45).", "HSE06-D3(BJ) single point in our DFT code, with a search for lower electronic states (144 atoms): 15 s on one H200.", "ωB97M-V single point in our DFT code, with a search for lower electronic states (144 atoms): 29 s on one H200.", "HSE06-D3(BJ) single point in our DFT code, with a search for lower electronic states (154 atoms): 18 s on one H100.", "ωB97M-V single point in our DFT code, with a search for lower electronic states (154 atoms): 38 s on one H100.", "search for a molecule's low forms with the learned potential OrbMol-v2, 4 runs (2 to 13 atoms): 10 to 30 s each on 8 vCPUs (AMD EPYC, Intel Xeon).", "r²SCAN+rVV10 relaxation of a molecule in our DFT code, with the learned potential OrbMol-v2 choosing the steps, 4 runs (2 to 13 atoms): 12 to 52 s each on 16 vCPUs (AMD EPYC, Intel Xeon).", "r²SCAN+rVV10 single point of a molecule in our DFT code, with a search for lower electronic states, 4 runs (2 to 13 atoms): 30 to 172 s each on 8 vCPUs (AMD EPYC, Intel Xeon).", "rev-vdW-DF2 single point of a molecule in our DFT code, with a search for lower electronic states, 4 runs (2 to 13 atoms): 16 to 119 s each on 8 vCPUs (AMD EPYC, Intel Xeon).", "RPBE single point of a molecule in our DFT code, with a search for lower electronic states, 4 runs (2 to 13 atoms): 9 to 66 s each on 8 vCPUs (AMD EPYC, Intel Xeon).", "HSE06-D3(BJ) single point of a molecule in our DFT code, with a search for lower electronic states, 3 runs (2 to 12 atoms): 19 to 32 s each on 8 vCPUs (AMD EPYC).", "a run of our DFT code that needed more memory (12 atoms): 41 s on 8 vCPUs (AMD EPYC).", "ωB97M-V single point of a molecule in our DFT code, with a search for lower electronic states (12 atoms): 16 s on one H200.", "ωB97M-V single point of a molecule in our DFT code, with a search for lower electronic states, 2 runs (2 to 3 atoms): 60 to 66 s each on 8 vCPUs (AMD EPYC).", "HSE06-D3(BJ) single point in our DFT code, with a search for lower electronic states, 2 runs (141 atoms): 345 to 509 s each on 16 vCPUs (AMD EPYC, Intel Xeon).", "ωB97M-V single point in our DFT code, with a search for lower electronic states, 2 runs (141 atoms): 937 to 1,202 s each on 16 vCPUs (AMD EPYC).", "HSE06-D3(BJ) single point of a molecule in our DFT code, with a search for lower electronic states (13 atoms): 13 s on one H100.", "ωB97M-V single point of a molecule in our DFT code, with a search for lower electronic states (13 atoms): 18 s on one H100."]}